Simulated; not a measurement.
{"material": "amorphous SiO₂/largely crystalline HfO₂ with an oxide layer of Ga, at 10.9×10¹⁴ cations/cm²", "family": "thinner and thicker dipole layers between amorphous silica and largely crystalline hafnia", "design": {"dopant": "Ga", "codopant": null, "share": 50, "cations": 12}, "added_cations_1e14_per_cm2": {"Ga": 10.88}, "method": "Learned potentials made this structure. NEP89 quenched the two films, and PET-MAD relaxed them, and then, with every mass set to 25 u, melted the middle of the stack at 5000 K, held it at 3200 K for 4.5 ps, cooled it to 1400 K in 9 ps and then to 100 K, and relaxed it. r²SCAN at 500 eV (PAW, Γ point, dipole correction) then relaxed it for up to 12 steps, towards 0.12 eV/Å. Atoms tagged 0 stayed where the potentials put them, and those tagged 2 moved as one body. The undoped stacks' and crystalline oxides' values were calculated beforehand in the DFT code, with the same PAW files. A threshold shift is the vacuum step of a blank, which is the same stack with a layer of HfO₂, less this stack's. The blank's layer has as many cations as this one. What HSE06 adds to the blank is taken from a blank with eight. No cell was tested for whether bonds still join the silica to the hafnia.", "check_against_measurements": "At this dose the method failed its check. With La, Al and Y, mean shifts from the blank were 0.37 V off, where predicting no shift gives 0.29, though the three came out in the measured order. From the stack with no layer, which wasn't the check's zero, they were 0.20 V off. The measured values were interpolated or scaled from other doses, and the other elements and quantities are unchecked at this one. No measured shift was compared for Ga.", "limits": "There is no silicon channel, gate metal or fixed charge, and the layer was put at the interface by hand. The potentials have no explicit long-range electrostatics. PET-MAD's energies favour large dipoles more than r²SCAN's do, so it probably exaggerates differences between layers. The slab's free faces can set its gap. The melt's height is fixed by an assumed volume for each oxide, which the added thickness mostly repeats.", "note": "This is one small glass. Its step scatters from glass to glass by 0.6 to 1.2 V, depending on the layer, so only the mean of many is a prediction. A state's shares are as the DFT code divides it among the atoms, and another division would give other shares.", "zero_of_the_shifts": "The blank only adds HfO₂ to HfO₂, which should shift nothing, yet its vacuum step lies 0.41 ± 0.05 V from that of the stack with no layer, for an unknown cause. So the zero of these shifts is unsure by about that much, and those from the blank were mostly more negative than the measured ones.", "threshold_shift_of_all_cells_V": {"mean": 0.132, "standard_error": 0.076, "cells": 128, "mean_from_the_stack_with_no_layer": 0.542}, "r2SCAN": {"vacuum_step_hafnia_less_silica_eV": -2.018, "slab_gap_eV": 3.749, "highest_filled_state_shares": {"Si": 0.01, "O": 0.95, "Hf": 0.01, "Ga": 0.03}, "lowest_empty_state_shares": {"Si": 0.01, "O": 0.53, "Hf": 0.28, "Ga": 0.17}, "threshold_shift_V": 0.089, "largest_force_left_eV_per_angstrom": 0.098, "dopants": {"Ga": {"effective_coordination_number": 4.09, "oxygen_bond_angstrom": 1.867, "share_of_its_oxygens_on_Si": 0.31, "share_of_its_oxygens_on_Hf": 0.71}}, "Si_O_Si_bridges": 40, "oxygens_on_one_Si": 17, "O_O_bonds": 0}, "structure_from_the_learned_potentials": {"cell_angstrom": [10.5, 10.5, 30.0], "elements": "Si Si O O Si O O Si O Si Si Si O O O O Si Si O O O O Si O O O O O Si O Si O O O O O Si O Si O Si O O O O O O O O O Si O Si Si Si Si O Si O O O O O Si Si O O O O O O Si O Hf O Hf O O O O O O O O O Hf O Hf Hf O O O O O O Hf Hf O Hf Hf O O O O O O Hf Hf O Hf Hf Hf O O Hf O Hf O O Hf O Hf O O Hf Hf O Hf O O O O O O Hf O O O O Hf O Hf O O O Ga O Ga O O Ga Ga O O O O Ga O O Ga O Ga O Ga Ga O Ga O O O O Ga Ga O", "tags": "011000010001101000101101010110100101011010111000000101110001111011010101222121111121211212211212111121122221112122212222222212112221112211221111111111111111111111111111111111", "positions_angstrom": [[4.136, 7.156, 6.552], [0.168, 5.491, 13.128], [7.235, 1.806, 10.641], [8.192, 3.64, 8.87], [0.783, 10.255, 6.204], [3.46, 0.611, 9.236], [5.888, 6.121, 8.77], [4.292, 7.451, 12.302], [10.328, 5.417, 8.148], [1.398, 2.364, 6.697], [1.23, 7.497, 6.123], [7.234, 7.746, 13.131], [0.108, 9.312, 12.002], [1.045, 3.868, 6.273], [4.416, 2.475, 10.702], [9.166, 0.664, 9.069], [3.33, 0.616, 7.628], [4.938, 7.411, 9.167], [3.715, 3.357, 13.472], [4.761, 0.127, 7.089], [0.383, 3.693, 17.942], [5.675, 8.23, 12.891], [5.347, 4.935, 7.748], [0.823, 1.693, 13.162], [4.253, 4.158, 8.657], [0.942, 5.663, 14.512], [7.31, 9.97, 7.305], [1.35, 6.256, 10.013], [9.722, 8.091, 11.503], [4.71, 5.647, 6.432], [8.22, 3.054, 10.377], [0.608, 2.029, 8.078], [0.932, 1.259, 5.568], [1.043, 0.724, 10.214], [3.703, 7.352, 8.11], [3.231, 8.608, 12.665], [5.804, 9.42, 7.373], [4.031, 6.212, 13.214], [7.814, 4.629, 12.969], [8.168, 1.87, 6.923], [10.451, 1.579, 9.485], [9.794, 10.191, 6.8], [9.4, 4.495, 13.315], [8.157, 8.381, 11.946], [2.014, 3.561, 9.897], [0.265, 6.257, 5.679], [1.03, 7.616, 7.752], [5.348, 8.243, 6.305], [2.071, 10.156, 7.222], [5.714, 8.797, 8.877], [7.937, 3.423, 7.296], [9.806, 2.676, 10.528], [8.584, 0.428, 7.547], [4.002, 0.913, 10.742], [3.66, 3.71, 10.041], [1.882, 4.96, 10.773], [6.418, 3.913, 7.12], [10.377, 4.962, 6.586], [2.784, 7.264, 5.695], [4.523, 7.39, 10.709], [7.587, 8.264, 14.62], [7.269, 6.138, 13.053], [7.715, 4.193, 11.421], [0.256, 6.779, 8.917], [1.27, 0.218, 18.707], [10.159, 6.819, 12.41], [2.973, 2.084, 6.999], [9.772, 7.668, 9.888], [0.846, 8.879, 5.352], [1.146, 4.673, 12.15], [8.918, 4.305, 6.342], [6.865, 3.942, 15.741], [3.457, 0.295, 24.583], [10.077, 7.293, 23.12], [5.943, 2.043, 22.82], [6.178, 4.032, 19.364], [5.941, 5.542, 22.827], [9.231, 8.038, 18.422], [5.038, 9.593, 18.4], [7.167, 0.179, 19.86], [4.747, 1.375, 16.808], [2.592, 7.757, 17.691], [0.692, 9.041, 22.828], [8.154, 4.862, 16.227], [0.69, 5.544, 22.833], [5.49, 9.079, 20.292], [7.309, 2.288, 16.131], [2.164, 2.044, 24.212], [4.305, 10.042, 13.489], [8.706, 3.792, 24.588], [8.667, 2.048, 22.624], [6.067, 4.024, 17.334], [6.385, 7.062, 17.037], [3.42, 2.05, 22.628], [4.678, 0.28, 21.054], [10.077, 3.793, 23.117], [3.687, 2.034, 20.53], [5.281, 2.204, 19.282], [9.465, 2.32, 17.093], [8.262, 1.739, 20.535], [5.942, 9.042, 22.824], [9.459, 0.93, 15.596], [7.106, 10.157, 16.534], [3.418, 9.041, 22.631], [3.455, 3.793, 24.586], [8.664, 5.542, 22.632], [2.163, 5.542, 24.216], [0.858, 7.427, 18.516], [7.864, 5.482, 19.12], [8.94, 8.889, 20.304], [2.163, 9.042, 24.215], [8.328, 6.427, 17.455], [8.706, 0.296, 24.578], [8.704, 7.293, 24.59], [7.412, 9.041, 24.212], [7.459, 3.642, 20.855], [10.08, 0.293, 23.111], [6.265, 3.792, 24.638], [3.414, 5.542, 22.63], [7.414, 2.044, 24.208], [3.454, 7.292, 24.585], [4.83, 0.294, 23.114], [6.267, 0.295, 24.638], [1.014, 3.791, 24.644], [3.486, 5.597, 20.482], [7.412, 5.542, 24.215], [4.669, 5.475, 18.867], [6.291, 0.999, 17.859], [1.017, 0.294, 24.638], [1.014, 7.295, 24.648], [6.264, 7.294, 24.64], [4.762, 3.983, 20.995], [1.593, 5.963, 19.684], [9.628, 0.308, 20.961], [4.826, 3.793, 23.112], [8.666, 9.039, 22.63], [2.466, 3.69, 20.289], [9.748, 7.115, 20.918], [0.692, 2.045, 22.824], [4.827, 7.291, 23.114], [2.211, 1.069, 19.69], [1.161, 4.65, 16.185], [4.503, 7.357, 20.913], [10.197, 3.353, 15.472], [7.169, 8.099, 20.354], [6.33, 8.57, 15.932], [10.496, 6.189, 17.156], [2.421, 2.252, 13.884], [10.001, 3.936, 20.842], [4.555, 9.005, 15.548], [3.662, 9.116, 17.197], [8.716, 5.348, 20.768], [5.241, 0.144, 11.505], [3.508, 5.023, 10.984], [8.408, 1.268, 13.28], [7.132, 3.648, 14.055], [3.052, 1.35, 16.334], [2.137, 2.794, 15.764], [3.043, 0.615, 14.61], [6.863, 1.014, 12.193], [5.617, 5.033, 15.283], [7.64, 0.708, 14.998], [7.971, 2.329, 18.581], [9.821, 2.125, 14.107], [4.908, 5.564, 16.984], [2.962, 0.642, 12.013], [1.096, 0.285, 11.92], [3.205, 5.279, 16.138], [0.834, 9.29, 19.341], [10.464, 1.014, 18.219], [2.282, 10.476, 17.356], [3.994, 4.874, 14.373], [0.857, 4.135, 19.638], [6.152, 0.41, 13.854]]}, "structure_after_r2SCAN": {"cell_angstrom": [10.5, 10.5, 30.0], "elements": "Si Si O O Si O O Si O Si Si Si O O O O Si Si O O O O Si O O O O O Si O Si O O O O O Si O Si O Si O O O O O O O O O Si O Si Si Si Si O Si O O O O O Si Si O O O O O O Si O Hf O Hf O O O O O O O O O Hf O Hf Hf O O O O O O Hf Hf O Hf Hf O O O O O O Hf Hf O Hf Hf Hf O O Hf O Hf O O Hf O Hf O O Hf Hf O Hf O O O O O O Hf O O O O Hf O Hf O O O Ga O Ga O O Ga Ga O O O O Ga O O Ga O Ga O Ga Ga O Ga O O O O Ga Ga O", "tags": "011000010001101000101101010110100101011010111000000101110001111011010101222121111121211212211212111121122221112122212222222212112221112211221111111111111111111111111111111111", "positions_angstrom": [[4.136, 7.156, 6.552], [0.107, 5.437, 13.066], [7.229, 1.751, 10.596], [8.192, 3.64, 8.87], [0.783, 10.255, 6.204], [3.46, 0.611, 9.236], [5.888, 6.121, 8.77], [4.254, 7.438, 12.286], [10.328, 5.417, 8.148], [1.398, 2.364, 6.697], [1.23, 7.497, 6.123], [7.205, 7.698, 13.111], [0.094, 9.259, 12.007], [1.045, 3.868, 6.273], [4.419, 2.472, 10.703], [9.166, 0.664, 9.069], [3.33, 0.616, 7.628], [4.938, 7.411, 9.167], [3.684, 3.327, 13.427], [4.761, 0.127, 7.089], [0.294, 3.691, 17.872], [5.646, 8.182, 12.886], [5.347, 4.935, 7.748], [0.781, 1.644, 13.126], [4.253, 4.158, 8.657], [0.864, 5.64, 14.453], [7.31, 9.97, 7.305], [1.346, 6.252, 10.014], [9.684, 8.065, 11.485], [4.71, 5.647, 6.432], [8.205, 3.01, 10.353], [0.608, 2.029, 8.078], [0.932, 1.259, 5.568], [1.026, 0.678, 10.198], [3.703, 7.352, 8.11], [3.209, 8.62, 12.614], [5.804, 9.42, 7.373], [3.92, 6.225, 13.207], [7.762, 4.578, 12.917], [8.168, 1.87, 6.923], [10.454, 1.568, 9.48], [9.794, 10.191, 6.8], [9.352, 4.418, 13.242], [8.122, 8.364, 11.939], [2.013, 3.545, 9.867], [0.265, 6.257, 5.679], [1.03, 7.616, 7.752], [5.348, 8.243, 6.305], [2.071, 10.156, 7.222], [5.714, 8.797, 8.877], [7.937, 3.423, 7.296], [9.798, 2.66, 10.526], [8.584, 0.428, 7.547], [3.994, 0.914, 10.732], [3.656, 3.698, 10.033], [1.868, 4.936, 10.748], [6.418, 3.913, 7.12], [10.377, 4.962, 6.586], [2.784, 7.264, 5.695], [4.505, 7.363, 10.7], [7.56, 8.184, 14.613], [7.244, 6.095, 13.008], [7.649, 4.143, 11.376], [0.256, 6.779, 8.917], [1.176, 0.2, 18.617], [10.081, 6.762, 12.364], [2.973, 2.084, 6.999], [9.75, 7.657, 9.872], [0.846, 8.879, 5.352], [1.11, 4.627, 12.11], [8.918, 4.305, 6.342], [6.788, 3.895, 15.676], [3.356, 0.274, 24.485], [9.976, 7.272, 23.022], [5.842, 2.023, 22.722], [6.101, 4.014, 19.274], [5.84, 5.522, 22.729], [9.136, 8.021, 18.332], [4.94, 9.53, 18.324], [7.08, 0.142, 19.768], [4.64, 1.321, 16.777], [2.488, 7.739, 17.621], [0.591, 9.02, 22.73], [8.091, 4.779, 16.198], [0.589, 5.523, 22.735], [5.392, 9.036, 20.212], [7.211, 2.237, 16.064], [2.063, 2.023, 24.114], [4.272, 10.032, 13.467], [8.605, 3.771, 24.49], [8.566, 2.028, 22.526], [5.962, 3.962, 17.249], [6.314, 7.021, 16.965], [3.319, 2.029, 22.53], [4.594, 0.256, 20.961], [9.976, 3.772, 23.019], [3.617, 2.002, 20.427], [5.229, 2.18, 19.217], [9.386, 2.333, 17.021], [8.163, 1.717, 20.446], [5.841, 9.021, 22.726], [9.403, 0.93, 15.538], [7.048, 10.116, 16.484], [3.317, 9.02, 22.533], [3.354, 3.772, 24.488], [8.563, 5.521, 22.534], [2.062, 5.521, 24.118], [0.763, 7.415, 18.446], [7.809, 5.45, 19.006], [8.83, 8.877, 20.201], [2.062, 9.021, 24.117], [8.273, 6.407, 17.344], [8.605, 0.275, 24.48], [8.603, 7.272, 24.492], [7.311, 9.02, 24.114], [7.374, 3.638, 20.778], [9.979, 0.272, 23.013], [6.164, 3.771, 24.54], [3.314, 5.521, 22.532], [7.313, 2.023, 24.11], [3.354, 7.271, 24.487], [4.729, 0.273, 23.016], [6.166, 0.274, 24.54], [0.914, 3.77, 24.546], [3.403, 5.57, 20.383], [7.311, 5.521, 24.117], [4.603, 5.468, 18.783], [6.213, 0.973, 17.778], [0.916, 0.273, 24.54], [0.913, 7.274, 24.55], [6.163, 7.273, 24.542], [4.677, 3.969, 20.902], [1.513, 5.943, 19.601], [9.529, 0.296, 20.872], [4.725, 3.772, 23.014], [8.565, 9.018, 22.532], [2.398, 3.662, 20.172], [9.657, 7.098, 20.82], [0.591, 2.024, 22.726], [4.726, 7.27, 23.016], [2.142, 1.045, 19.584], [1.103, 4.641, 16.12], [4.409, 7.33, 20.829], [10.158, 3.342, 15.401], [7.072, 8.062, 20.268], [6.266, 8.544, 15.88], [10.425, 6.177, 17.079], [2.38, 2.224, 13.816], [9.921, 3.914, 20.763], [4.497, 8.982, 15.482], [3.568, 9.087, 17.111], [8.627, 5.323, 20.669], [5.221, 0.116, 11.475], [3.488, 5.0, 10.988], [8.374, 1.246, 13.216], [7.077, 3.607, 14.006], [2.954, 1.328, 16.28], [2.084, 2.789, 15.7], [2.994, 0.598, 14.568], [6.852, 0.943, 12.138], [5.566, 5.011, 15.208], [7.609, 0.668, 14.945], [7.891, 2.321, 18.509], [9.778, 2.113, 14.04], [4.848, 5.545, 16.905], [2.944, 0.66, 11.997], [1.082, 0.233, 11.9], [3.145, 5.251, 16.08], [0.727, 9.284, 19.261], [10.377, 1.021, 18.148], [2.17, 10.435, 17.267], [3.936, 4.848, 14.315], [0.779, 4.125, 19.562], [6.14, 0.344, 13.81]]}, "run_times": ["melt and quench of 2 cells with the learned potential PET-MAD, 64 runs (174 atoms): 2,351 to 6,699 s each on 4 vCPUs (AMD EPYC, Intel Xeon).", "r²SCAN relaxation, 128 runs (174 atoms): 99 to 1,350 s each on 16 vCPUs (AMD EPYC, Intel Xeon).", "HSE06 single point, 4 runs (174 atoms): 418 to 975 s each on 16 vCPUs (AMD EPYC, Intel Xeon)."]}